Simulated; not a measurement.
{"subject": "Diffusion of one Co adatom at a B step (with a triangular microfacet) of Zr(0001)", "series": ["Adatoms at a B step (with a triangular microfacet) of Zr(0001), in which the adatom changes", "Co adatoms at a B step (with a triangular microfacet) of metals' close-packed faces, in which the substrate's metal changes"], "substrate": "The cell has Zr₁₀₈ and one adatom, in 9.55 × 22.64 Å at 90°, and is 26.2 Å high. It was cut from the hcp crystal (a = 3.185 Å in PBEsol, and r²SCAN+rVV10's c/a of 1.589), with close-packed rows along x, and its lowest 54 atoms are held. The slab is the vicinal (1 0 -1 8) face, whose straight steps have no kinks and lie only four or five rows apart. The clean slab was relaxed in each semilocal method, also from one random shake, which found nothing lower by over 0.02 eV. No other reconstruction was tried, whatever the real face does.", "method": {"PBEsol": "Plane-wave PAW in the DFT code, with a cutoff of 420 eV (the middle of a smooth one), 3 × 2 k-points shifted off Γ, Gaussian smearing of 0.15 eV extrapolated to zero, and a dipole correction. Sites and saddles were run without spin, unless a test of each found a lower magnetic state. Each site and saddle is converged to 0.03 eV/Å on DFT's own forces, and each saddle's DFT curvature along its path is negative or nearly zero, unless a doubt says otherwise. Forces had an SCF tolerance of 1e-6 eV an atom, which is looser than the default. Each energy had the default, and the program's search for lower electronic states. In a magnetic slab that search keeps the order of the slab's moments.", "r²SCAN+rVV10": "Converged in the same way at its own lattice constant (+1.5%), with a cutoff of 510 eV. PBEsol's points didn't give its barriers, so it had a search of its own, from those paths.", "RPBE": "Converged in the same way at its own lattice constant (+2.4%), with a cutoff of 420 eV. PBEsol's points didn't give its barriers, so it had a search of its own, from those paths.", "search": "The learned potential PET-OMat-S v1.0.0 and then PET-OMAD-S v1.0.0, corrected to this case's 70 PBEsol points, proposed the structures. From 22 unlike places it found 6 sites and traced 8 paths between sites, and 4 exchanges with one surface atom, of which DFT followed the lowest if it came within about 0.6 eV of the hops. Every energy here is DFT's, but which sites a saddle joins, and the stability of each point in other directions, rest on that corrected potential.", "left_out": "The energies have no zero-point or thermal part, and no spin–orbit coupling. The cell is neutral, and the surface has no defects but those named."}, "known_errors": ["Against 5 measured barriers along steps, r²SCAN+rVV10's median error is 35% (0.27 eV), and against 10 measured Ehrlich–Schwoebel barriers it is 0.15 eV (120% of their mean size), with 0.68 eV the worst. PBEsol's are 39% and 136%, and RPBE's 30% and 98%. Always guessing the median measured value would err by 18% and 0.05 eV (44%), so both miss our marks. It was noticed afterwards that one measured descent probably counts from a trap at the step's brink. Counted so, r²SCAN+rVV10's median error falls to 0.10 eV (85%), which still misses. Real steps have kinks, at which descent can be easier. On flat faces, mostly of metals, r²SCAN+rVV10's barriers have a median error of 26% against 87 measurements, which misses our mark of 20%.", "Against 26 measured adsorption energies of metal atoms, nearly all on metals, r²SCAN+rVV10's median error is 26% (0.53 eV; always guessing the measured median gives 15%), and it binds too strongly in 21. That misses our mark of 10%.", "A harder search from other starts, begun on another potential, was made for 7 random cases of this sort (1 slower one had not ended, and may do worse). It changed none of 27 barriers by over 0.03 eV, and 1 more had a value in only one of the searches. Rearranged structures are only met by chance, and it met one over 0.1 eV below the usual search's lowest in none of those cases.", "In 4 random cases at steps, one more layer with a finer k-mesh and more vacuum changed barriers by a mean of 0.02 eV (4% of their mean size) and at most 0.05 eV, and adsorption energies by a mean of 0.01 eV (1% or less of their mean size) and at most 0.01 eV. It changed one case's Ehrlich–Schwoebel barriers by more, from +0.09 to -0.06 eV by a hop, and from -0.07 to -0.16 by exchange. Wider terraces weren't tried. "], "meanings": "An adsorption energy is from the clean slab and the free atom, and is negative where the atom binds. The terrace's hop runs along the step, between the first and second rows behind the edge's own. A barrier for descending counts from the lowest site at the brink, or from the terrace's if the brink has none. An Ehrlich–Schwoebel barrier is the descent's saddle less that of the terrace's hop. In an exchange the adatom takes the place of an atom of the edge, and pushes it out to the step's foot. Exchange on the terrace and along the foot isn't covered, though on some (100) faces it is the terrace's easier move.", "doubts": ["Some of these results are doubtful; see the notes after them."], "energies_eV": {"barrier for hopping on the terrace": {"PBEsol": 0.318, "r²SCAN+rVV10": 0.133, "RPBE": 0.282}, "barrier for hopping along the step's foot": {"PBEsol": 0.029, "r²SCAN+rVV10": 0.134, "RPBE": 0.054}, "barrier for descending by a hop": {"PBEsol": 1.303, "r²SCAN+rVV10": 1.198, "RPBE": 1.329}, "Ehrlich–Schwoebel barrier, by a hop": {"PBEsol": 0.911, "r²SCAN+rVV10": 0.944, "RPBE": 0.966}, "barrier for descending by exchange": {"PBEsol": 0.275, "r²SCAN+rVV10": 0.08, "RPBE": 0.317}, "Ehrlich–Schwoebel barrier, by exchange": {"PBEsol": -0.118, "r²SCAN+rVV10": -0.174, "RPBE": -0.047}, "energy at the step's foot, from the terrace": {"PBEsol": -0.568, "r²SCAN+rVV10": -0.699, "RPBE": -0.43}, "adsorption energy at the step's foot": {"PBEsol": -6.001, "r²SCAN+rVV10": -4.833, "RPBE": -4.63}}, "agreement_between_methods": ["The barrier for hopping along the step's foot spans 0.105 eV among these 3 methods, or 145% of their mean size.", "The adsorption energy at the step's foot spans 1.371 eV among these 3 methods, or 27% of their mean size.", "Of descent by a hop and descent by exchange, descent by exchange is lower in PBEsol, r²SCAN+rVV10 and RPBE.", "They agree on the sign of each energy that more than one of them gives."], "rates_per_second": {"about": "At 25, 100, 250 and 400 °C, for crossing one copy of that saddle from the site that its barrier counts from, by transition-state theory with no tunnelling or recrossing. Every method takes PBEsol's prefactors, which treat the adatom alone, on a held slab, as a quantum harmonic oscillator. The prefactors haven't been checked against measurements, and an error of 0.1 eV in a barrier changes a rate 49-fold at 25 °C and 5.6-fold at 400 °C.", "hopping on the terrace": {"prefactor": "4.7e12, 4.6e12, 4.6e12, 4.6e12 (from vibrations of 3.1, 3.4 and 6.9 THz at the site, and 2.6 and 6.3 THz across the saddle)", "note": "The barrier is under 3 kT from 250 °C in r²SCAN+rVV10. The motion is then no longer by separate hops, and the rate is only a scale.", "PBEsol": "2.0e7, 2.3e8, 4.0e9, 1.9e10", "r²SCAN+rVV10": "2.6e10, 7.4e10, 2.4e11, 4.6e11", "RPBE": "8.0e7, 7.2e8, 8.8e9, 3.5e10", "fastest_over_slowest": "1.3e3, 3.2e2, 61, 24"}, "hopping along the step's foot": {"prefactor": "2.5e12, 2.5e12, 2.5e12, 2.5e12 (from vibrations of 3.0, 4.0 and 5.8 THz at the site, and 4.8 and 5.8 THz across the saddle)", "note": "The barrier is under 3 kT from 25 °C in PBEsol and RPBE, and from 250 °C in r²SCAN+rVV10. The motion is then no longer by separate hops, and the rate is only a scale.", "PBEsol": "8.2e11, 1.0e12, 1.3e12, 1.5e12", "r²SCAN+rVV10": "1.4e10, 3.9e10, 1.3e11, 2.5e11", "RPBE": "3.1e11, 4.7e11, 7.6e11, 1.0e12", "fastest_over_slowest": "60, 26, 10, 6.1"}, "descending by a hop": {"prefactor": "3.1e12, 3.1e12, 3.0e12, 3.0e12 (from vibrations of 3.1, 3.8 and 7.0 THz at the site, and 4.6 and 5.9 THz across the saddle)", "PBEsol": "2.9e-10, 7.7e-6, 8.5e-1, 5.3e2", "r²SCAN+rVV10": "1.7e-8, 2.0e-4, 8.7e0, 3.3e3", "RPBE": "1.1e-10, 3.4e-6, 4.8e-1, 3.4e2", "fastest_over_slowest": "1.6e2, 59, 18, 9.6"}, "descending by exchange": {"prefactor": "4.7e12, 4.6e12, 4.6e12, 4.6e12 (assumed to be that for hopping on the terrace, so these rates may be tenfold off or more)", "note": "The barrier is under 3 kT from 100 °C in r²SCAN+rVV10. The motion is then no longer by separate hops, and the rate is only a scale.", "PBEsol": "1.0e8, 8.9e8, 1.0e10, 4.0e10", "r²SCAN+rVV10": "2.1e11, 3.8e11, 7.8e11, 1.2e12", "RPBE": "2.0e7, 2.4e8, 4.1e9, 1.9e10", "fastest_over_slowest": "1.0e4, 1.6e3, 1.9e2, 59"}}, "sites_and_saddles_in_PBEsol": {"terrace site": {"nearest_neighbours_A": "1 Zr at 2.39, 2 Zr at 2.43", "distance_beyond_the_edge's_row_A": -3.7, "height_over_the_edge's_row_A": 1.72, "most_displaced_atom_of_the_slab": "Zr, by 0.08 Å", "adatom's_Hirshfeld_moment_muB": 0.0, "change_in_the_work_function_eV": -0.01, "atoms_around_the_adatom_A": "Co 0.00 0.00 0.00; Zr 0.00 -1.38 -1.96; Zr 1.55 1.29 -1.35; Zr -1.55 1.29 -1.35; Zr 3.15 -1.44 -1.90; Zr -3.16 -1.44 -1.90; Zr 0.00 3.97 -0.87"}, "saddle on the terrace": {"energy_over_the_terrace_site_eV": 0.318, "nearest_neighbours_A": "1 Zr at 2.42, 1 Zr at 2.43, 1 Zr at 2.44", "distance_beyond_the_edge's_row_A": -4.51, "height_over_the_edge's_row_A": 1.73, "most_displaced_atom_of_the_slab": "Zr, by 0.14 Å", "adatom's_Hirshfeld_moment_muB": 0.0, "change_in_the_work_function_eV": 0.01, "adatom's_rough_share_of_the_motion_along_the_path": 0.56, "atoms_around_the_adatom_A": "Co 0.00 0.00 0.00; Zr -1.55 -0.59 -1.77; Zr 1.55 -0.59 -1.77; Zr 0.00 2.14 -1.17; Zr -3.19 2.12 -1.10; Zr 3.20 2.13 -1.10; Zr 0.00 -3.43 -2.31; Zr 0.00 0.68 -4.08"}, "site at the brink": {"energy_over_the_terrace_site_eV": -0.074, "nearest_neighbours_A": "3 Zr at 2.39", "distance_beyond_the_edge's_row_A": -0.93, "height_over_the_edge's_row_A": 1.61, "most_displaced_atom_of_the_slab": "Zr, by 0.10 Å", "adatom's_Hirshfeld_moment_muB": 0.0, "change_in_the_work_function_eV": 0.04, "atoms_around_the_adatom_A": "Co 0.00 0.00 0.00; Zr -1.53 1.27 -1.33; Zr 1.53 1.27 -1.33; Zr 0.00 -1.41 -1.93; Zr -3.16 -1.36 -1.79; Zr 3.16 -1.36 -1.79"}, "saddle of the descent by a hop": {"energy_over_the_terrace_site_eV": 1.229, "nearest_neighbours_A": "1 Zr at 2.24, 1 Zr at 2.25, 1 Zr at 2.63", "distance_beyond_the_edge's_row_A": 0.58, "height_over_the_edge's_row_A": 0.66, "most_displaced_atom_of_the_slab": "Zr, by 0.54 Å", "adatom's_Hirshfeld_moment_muB": 0.46, "cell's_moment_muB": 0.67, "change_in_the_work_function_eV": 0.12, "adatom's_rough_share_of_the_motion_along_the_path": 0.93, "atoms_around_the_adatom_A": "Co 0.00 0.00 0.00; Zr -2.11 -0.33 -0.67; Zr 2.11 -0.36 -0.69; Zr -0.01 0.71 -2.54; Zr -0.02 -2.55 -1.09; Zr 1.63 -1.81 -3.46; Zr -1.68 -1.80 -3.45"}, "saddle of the descent by exchange": {"energy_over_the_terrace_site_eV": 0.2, "nearest_neighbours_A": "1 Zr at 2.36, 1 Zr at 2.45, 1 Zr at 2.57, 1 Zr at 2.75", "distance_beyond_the_edge's_row_A": -1.16, "height_over_the_edge's_row_A": 1.34, "most_displaced_atom_of_the_slab": "Zr, by 0.55 Å", "adatom's_Hirshfeld_moment_muB": 0.5, "cell's_moment_muB": 0.46, "change_in_the_work_function_eV": 0.04, "adatom's_rough_share_of_the_motion_along_the_path": 0.36, "atoms_around_the_adatom_A": "Co 0.00 0.00 0.00; Zr -0.96 1.89 -1.03; Zr 0.94 -1.50 -1.69; Zr 1.97 1.25 -1.09; Zr -2.14 -1.04 -1.39; Zr -0.53 0.14 -3.70"}, "site at the step's foot": {"energy_over_the_terrace_site_eV": -0.568, "nearest_neighbours_A": "1 Zr at 2.32, 1 Zr at 2.50, 1 Zr at 2.62, 1 Zr at 2.67, 1 Zr at 2.76", "distance_beyond_the_edge's_row_A": 1.94, "height_over_the_edge's_row_A": -0.62, "most_displaced_atom_of_the_slab": "Zr, by 0.20 Å", "adatom's_Hirshfeld_moment_muB": 0.0, "change_in_the_work_function_eV": 0.07, "atoms_around_the_adatom_A": "Co 0.00 0.00 0.00; Zr 0.27 -0.76 -2.17; Zr -1.28 -2.14 0.24; Zr 1.73 -1.96 0.19; Zr -1.34 1.93 -1.26; Zr 1.74 1.79 -1.18; Zr -2.91 -0.80 -1.86; Zr 3.52 -0.78 -1.97"}, "saddle along the step's foot": {"energy_over_the_terrace_site_eV": -0.539, "nearest_neighbours_A": "1 Zr at 2.37, 1 Zr at 2.47, 1 Zr at 2.52, 1 Zr at 2.53", "distance_beyond_the_edge's_row_A": 1.95, "height_over_the_edge's_row_A": -0.69, "most_displaced_atom_of_the_slab": "Zr, by 0.32 Å", "adatom's_Hirshfeld_moment_muB": 0.0, "change_in_the_work_function_eV": 0.04, "adatom's_rough_share_of_the_motion_along_the_path": 0.68, "atoms_around_the_adatom_A": "Co 0.00 0.00 0.00; Zr 0.00 -2.34 0.39; Zr -0.01 2.03 -1.40; Zr 1.55 -0.74 -1.84; Zr -1.56 -0.74 -1.84; Zr 3.17 -2.06 0.26; Zr 3.13 1.81 -1.13; Zr -3.18 -2.06 0.26; Zr -3.14 1.82 -1.13"}}, "clean_surface": {"work_function_eV": {"PBEsol": 3.9, "r²SCAN+rVV10": 3.82, "RPBE": 3.65}, "largest_Hirshfeld_moment_of_an_atom_muB": {"PBEsol": 0.0, "r²SCAN+rVV10": 0.97, "RPBE": 0.48}}, "free_atom": {"moment_muB": {"PBEsol": 3.0, "r²SCAN+rVV10": 3.0, "RPBE": 3.0}}, "notes_on_the_results": {"doubts": ["The separate search in r²SCAN+rVV10 gave a lower barrier for hopping on the terrace. Its saddle isn't quite PBEsol's, so the difference may be a missed path's, and not the functional's.", "The separate search in r²SCAN+rVV10 gave a lower barrier for descending by exchange. Its saddle isn't quite PBEsol's, so the difference may be a missed path's, and not the functional's.", "For the terrace site, saddle on the terrace, site at the brink, saddle of the descent by exchange, site at the step's foot, saddle along the step's foot and clean slab, the program warned in RPBE that it couldn't confirm the electronic state as the lowest.", "The methods give the adatom unlike spins at its lowest site, with 0.0 μB in PBEsol, 1.2 μB in r²SCAN+rVV10 and 0.0 μB in RPBE.", "The clean slab is magnetic in r²SCAN+rVV10 (up to 0.97 μB on an atom) and RPBE (up to 0.48 μB on an atom), but not in PBEsol. That magnetism may be an error of the functional, which its values then carry."]}, "run_times": ["r²SCAN+rVV10 relaxation of a bulk metal in the DFT code (2 atoms): 15 s on 8 vCPUs (AMD EPYC).", "r²SCAN+rVV10 relaxation of a clean slab (108 atoms): 308 s on one H100.", "PBEsol relaxation of a bulk metal in the DFT code (2 atoms): 10 s on 8 vCPUs (AMD EPYC).", "PBEsol relaxation of a clean slab, 2 runs (108 atoms): 24 to 37 s each on one H100.", "search for sites and paths on the learned potential PET-OMat-S v1.0.0 (109 atoms): 2,192 s on 8 vCPUs (Intel Xeon).", "PBEsol single points that steer the search in the DFT code, 14 runs (109 atoms): 14 to 30 s each on one H100.", "search for sites and paths on the learned potential PET-OMAD-S v1.0.0, corrected to the DFT points so far (109 atoms): 556 s on 16 vCPUs (Intel Xeon).", "search for sites and paths on the learned potential PET-OMAD-S v1.0.0, corrected to the DFT points so far, 8 runs (109 atoms): 243 to 485 s each on 8 vCPUs (AMD EPYC, Intel Xeon).", "PBEsol points that settle a minimum, and its search for lower states, in the DFT code, 4 runs (109 atoms): 49 to 52 s each on one H100.", "PBEsol points that settle a saddle, and its search for lower states, in the DFT code, 7 runs (109 atoms): 49 to 70 s each on one H100.", "PBEsol single point of a clean slab, with the search for lower states, in the DFT code (108 atoms): 32 s on one H100.", "PBEsol states of a free atom in the DFT code (1 atoms): 26 s on 8 vCPUs (AMD EPYC).", "PBEsol single points for the adatom's vibrations in the DFT code, 6 runs (109 atoms): 27 to 53 s each on one H100.", "r²SCAN+rVV10 single point of a clean slab, with the search for lower states, in the DFT code (108 atoms): 79 s on one H100.", "r²SCAN+rVV10 states of a free atom in the DFT code (1 atoms): 152 s on 8 vCPUs (AMD EPYC).", "r²SCAN+rVV10 points that settle a minimum, and its search for lower states, in the DFT code, 3 runs (109 atoms): 134 to 177 s each on one H100.", "r²SCAN+rVV10 points that settle a saddle, and its search for lower states, in the DFT code, 7 runs (109 atoms): 150 to 238 s each on one H100.", "r²SCAN+rVV10 single points that steer the search in the DFT code, 2 runs (109 atoms): 52 to 98 s each on one H100.", "RPBE relaxation of a bulk metal in the DFT code (2 atoms): 9 s on 8 vCPUs (AMD EPYC).", "RPBE relaxation of a clean slab, 2 runs (108 atoms): 90 to 130 s each on one H100.", "RPBE single point of a clean slab, with the search for lower states, in the DFT code (108 atoms): 110 s on one H100.", "RPBE states of a free atom in the DFT code (1 atoms): 30 s on 8 vCPUs (AMD EPYC).", "RPBE points that settle a minimum, and its search for lower states, in the DFT code, 7 runs (109 atoms): 112 to 196 s each on one H100.", "RPBE points that settle a saddle, and its search for lower states, in the DFT code, 21 runs (109 atoms): 72 to 287 s each on one H100.", "RPBE single points that steer the search in the DFT code, 6 runs (109 atoms): 50 to 97 s each on one H100.", "search for sites and paths on the learned potential PET-MAD-S v1.6.0, corrected to the DFT points so far, 9 runs (109 atoms): 235 to 2,223 s each on 8 vCPUs (AMD EPYC, Intel Xeon)."]}